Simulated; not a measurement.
{"formula": "Y5C", "space_group": "R-3m", "property": "electron–phonon coupling and superconductivity", "method": {"name": "An attempt at harmonic phonons and their coupling to the electrons by linear response in r²SCAN, without spin–orbit coupling, and then at the isotropic Eliashberg equations, with an assumed μ* of 0.13, the conventional value (arXiv:cond-mat/9604124), which we take at the phonons' root mean square energy", "program": "dft", "known_error": "In our tests on 39 superconductors it gave 0.3 to 5.5 times the measured transition temperature, and typically 1.3 times, on 20 its λ was typically 1.5 times the value inferred from experiment, and a few metals that hardly superconduct, or don't, got transitions of up to 12 K."}, "notes": ["Spin fluctuations are left out, and if they are strong here they would lower the transition, or remove it.", "The remaining notes are on the crystal's structure and ground state.", "r²SCAN can give a metal moments that are too large, or that the real one lacks, and can choose the wrong order."], "values": {"electron_phonon_coupling_lambda": null, "superconducting_temperature_K": null}, "structure": {"cell": {"a": 3.608, "c": 45.516}, "sites": [["Y", "3a", 0, 0, 0], ["Y", "6c", 0, 0, 0.1962], ["Y", "6c", 0, 0, 0.3975], ["C", "3b", 0, 0, 0.5]], "relaxed_in": "r²SCAN", "starting_structure": "a calculated one, made by putting other elements into a structure from the Materials Project or the Crystallography Open Database and relaxing it with the learned potential PET-OMat"}, "ground_state": {"method": "r²SCAN", "program": "dft", "energy_above_hull_meV_per_atom": 31, "magnetic_order": "antiferromagnetic"}, "notes_on_the_results": {"notes": ["No value is given. The ground state has moments, which a run in PBEsol didn't keep, and this calculation is of the crystal without them.", "Its Fermi surface has features that are too fine for the mesh. There were 3 runs, in which the phonons' mesh, the k-points and the Fermi surface's mesh stood for supercells of the following widths. At 14, 29 and 86 Å, the Fermi surface wasn't well resolved, and λ was 0.68. At 14, 29 and 115 Å, the same happened. At 14, 29 and 173 Å, the same happened. No larger mesh was tried, by our limits on a calculation's memory and time. The run's numbers follow all the same. They may be far off.", "The DFT code relaxed the crystal again in r²SCAN, where its volume is 0.5% smaller. Linear response gave its harmonic phonons and their coupling to the electrons, on a mesh that stands for a supercell 14 Å wide. The electrons' smearing of 0.4 eV, with which the phonons were calculated, can hide a weak charge-density wave. For the sums over the Fermi surface, the phonons and their coupling were interpolated onto a much denser mesh.", "Coupling: λ = 0.68, with 1.30 states per eV per atom at r²SCAN's Fermi level. The density of states is averaged over much less than 0.1 eV, and a mean over that range differs from it. The phonons that couple have a logarithmic mean of 9.5 meV and a root mean square of 14.2 meV, so λ⟨ω²⟩ = 138 meV². That product goes inversely as the mass of the atoms that move, so it weighs light atoms most, and compares the strength of scattering only between crystals of like masses. The highest phonon is 63.6 meV.", "Phonons under 8.9 meV give half of λ. By wavevector, the 28% of the zone that couples most strongly gives half. The three lowest of the 18 branches give 50%. By the atoms that move, Y gives 0.65 and C gives 0.03.", "Transition: the isotropic Eliashberg equations give 2.5 K with an assumed repulsion of μ* = 0.13 at the phonons' root mean square energy, 3.4 K with 0.10 and 1.7 K with 0.16. McMillan's formula gives 2.7 K, and Allen and Dynes's 2.8 K.", "The anisotropic equations, which let the gap vary over the Fermi surface as it can in a clean crystal, and follow the density of states away from the Fermi level, give 3.0 K. At a quarter of that temperature, the middle 90% of the states at the Fermi level have gaps of 0.36 to 0.56 meV, a spread of 44% of their mean.", "The coupling makes the electrons 1 + λ = 1.68 times as heavy, and with that their heat capacity over the temperature is γ = 30.99 mJ/(mol K²) per formula unit. The bands alone give a plasma energy of E = 2.0 eV and a Fermi speed of v = 0.18 × 10⁶ m/s, in the mean over directions. Without defects, the London penetration depth is then ħc√(1 + λ)/E = 130 nm. Mitrović's fit gives a superconducting gap of Δ = 0.381 meV for the isotropic transition, and so a coherence length of ħv/(πΔ(1 + λ)) = 58.8 nm.", "With an eighth of the points on the mesh for the Fermi surface, λ comes out within 1%, and the transition within 0.1 K. The density of states on the mesh for the Fermi surface is 18% above the converged one, so λ is probably about as much too high. The figure that is given for the states at the Fermi level is the converged one, and not the mesh's. These numbers are from the run at 14, 29 and 173 Å. At q = (0, 0, 1.5) and q = (0.5, 0, 0.5) in the reciprocal axes of the cell that is given, where a distortion would double the primitive cell, the phonons are merely interpolated, so an instability there could be missed."]}, "run_times": {"this_property": ["r²SCAN single point, 2 runs (6 atoms): 5 s (64 k-points) and 10 s (675 k-points) on 4 vCPUs (Intel Xeon).", "r²SCAN relaxation (6 atoms, 200 k-points, 4 steps): 10 s on 4 vCPUs (Intel Xeon).", "r²SCAN DFPT electron–phonon coupling with its ground state, Boltzmann resistivity and Eliashberg equations (6 atoms, 128 k-points, 16-point q-mesh, 3,456-point fine k- and q-mesh): 20 min on 16 vCPUs (Intel Xeon).", "r²SCAN DFPT electron–phonon coupling with its ground state, Boltzmann resistivity and Eliashberg equations, 2 runs (6 atoms, 128 k-points, 16-point q-mesh): 7.4 min (8,192-point fine k- and q-mesh) and 14 min (27,648-point fine k- and q-mesh) on 60 vCPUs (AMD EPYC).", "Together these used 26 vCPU-hours."]}}